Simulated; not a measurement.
{"formula": "Au(SeO3)Cl", "space_group": "P-1", "property": "point defect", "of": {"defect": "Cl vacancy", "site": ["Cl", "2i", 0.2719, 0.1992, 0.432]}, "method": {"name": "DD-RSH-CAM supercell at one k-point, with the atoms held where r²SCAN+rVV10 left them after a search in PBEsol, and corrected for its size", "program": "VASP 6.6.1, with our DFT code for the band gap and the permittivities, and pydefect 0.10.1 for the correction", "known_error": "Seven anion vacancies' levels were 0.2 eV from measured ones on average."}, "notes": ["VASP then ran DD-RSH-CAM on three of the defect's structures and on the perfect cell, with the atoms held. Those are the states that were stable in r²SCAN or might become so, and the hybrid hasn't tested any other charge. The valence-band top is the perfect cell's highest level, moved by r²SCAN's step from its k-point to the true top, and the gap of 3.9 eV is DD-RSH-CAM's by our DFT code. These values leave out spin–orbit coupling, which hardly changes the ground state's gap. DD-RSH-CAM's share of exact exchange falls from 100% at short range to 22% at long range, which is the inverse of the crystal's electronic permittivity, and is half way between at 0.4 Å. Where a band edge is made of d levels whose shell isn't full, DD-RSH-CAM's gap can be far too wide: by 1 to 3 eV in the monoxides from MnO to NiO (Liu et al., 2020, J. Phys.: Condens. Matter 32, 015502). In our tests it is 0.7 eV too wide in TiO₂, whose shell is empty, and in LiCoO₂, whose cobalt has no moment, it is 6.5 eV where HSE06 gives 4.2.", "The remaining notes are on the crystal's structure and ground state.", "In our tests on compounds of Rh, Ir, Pd, Pt or Au with oxygen or a halogen, the gap in r²SCAN+rVV10 was typically 30 to 50% narrower than HSE06's, which may itself be too wide."], "caution": "Some of these results are doubtful; see the notes after them.", "values": {"host_band_gap_eV": 3.94, "stable_charges": [1, 0], "further_charges_may_be_stable": true, "transition_levels": [{"charges": "+1/0", "above_valence_band_eV": 1.31, "below_conduction_band_eV": 2.62}]}, "structure": {"cell": {"a": 4.171, "b": 9.725, "c": 10.543, "alpha": 80.25, "beta": 87.65, "gamma": 86.92}, "sites": [["Au", "1a", 0, 0, 0], ["Au", "1b", 0, 0, 0.5], ["Au", "2i", 0.003, 0.5801, 0.1864], ["Se", "2i", 0.2212, 0.7134, 0.8982], ["Se", "2i", 0.3072, 0.1337, 0.7263], ["Cl", "2i", 0.2719, 0.1992, 0.432], ["Cl", "2i", 0.357, 0.497, 0.654], ["O", "2i", 0.0288, 0.7628, 0.2457], ["O", "2i", 0.0864, 0.0043, 0.6831], ["O", "2i", 0.0695, 0.3982, 0.1261], ["O", "2i", 0.0886, 0.1706, 0.0699], ["O", "2i", 0.3447, 0.6468, 0.0502], ["O", "2i", 0.3766, 0.0459, 0.8788]], "relaxed_in": "r²SCAN+rVV10", "starting_structure": "a measured one from the Crystallography Open Database"}, "ground_state": {"method": "r²SCAN+rVV10", "program": "our DFT code", "energy_above_hull_meV_per_atom": 0, "magnetic_order": "none"}, "notes_on_the_results": {"notes": ["Charges from +1 to −1 were calculated, in a supercell of 72 atoms whose images lie 10.8 Å apart. There, at one mean-value k-point, away from Γ, VASP relaxed six defect structures with PBEsol, and then, with r²SCAN+rVV10, the best at each charge that the defect held. A relaxation stops, often at its first step in the second functional, once it is predicted to gain under 4 meV more in the first or 8 meV in the second, and that gain is counted. One that runs out of steps may have up to 50 meV left. The size correction (after Kumagai and Oba) uses a static permittivity of 4.0 to 8.3 by axis. Of two sites it is on the one that is lowest at a charge of +1, by 0.13 eV in PBEsol. Its other charges were started only there, and on another site its levels may differ.", "A charge of −1 isn't counted, since its last carriers may belong to the host, and stay near the defect only in so small a cell. But it may be a real state of the defect.", "As the Fermi level rises through the gap, the defect's charge seems to go from +1 to 0, then −1. (+1/0) lies 1.31 eV above the valence-band top and 2.62 eV below the conduction-band bottom. (0/−1) isn't settled, and came out 3.55 eV above the valence-band top and 0.38 eV below the conduction-band bottom.", "Counting from the valence-band top, the study from r²SCAN+rVV10's energies, in HSE06's gap of 2.8 eV, has (+1/0) at 0.90 eV. That puts (+1/0) 1.85 eV below HSE06's conduction-band bottom.", "At a charge of +1, its nearest Au (at first 2.29 Å away) moves about 0.35 Å outwards. At a charge of 0, with one unpaired electron and 85% of the atoms' spin on one Au and one Cl, its nearest Au (at first 2.29 Å away) moves by under 0.05 Å on average. At a charge of −1, its nearest Au (at first 2.29 Å away) moves about 0.15 Å inwards.", "At a charge of +1, DD-RSH-CAM leaves a force of 1.0 eV/Å, net of any in the perfect cell, on an atom, so that state might gain up to some tenths of an eV by relaxing.", "The study in r²SCAN has these doubts, which the hybrid hasn't tested. A separate search, for the crystal's doping limits, found this defect lower, with a formation energy at the valence-band top of 3.58 eV at a charge of −1, though perhaps on another site. So a stable charge or a level may be missing or wrong here."]}, "run_times": {"this_property": ["Our DFT code, r²SCAN DFPT permittivity and Born charges with their ground state (24 atoms, 40 k-points, further k-points of its own for the field's response): 2.5 min on 16 vCPUs (Intel Xeon).", "Our DFT code, RPA@r²SCAN dielectric matrix at one q-point with its ground state (24 atoms, 2 k-points, 1,755 empty bands, 150 eV screening cutoff): 42 s on 16 vCPUs (AMD EPYC).", "Our DFT code, DD-RSH-CAM single point (24 atoms, 24 k-points): 4.8 min on 16 vCPUs (Intel Xeon).", "Our DFT code, DD-RSH-CAM's screened stand-in single point with band energies (24 atoms, 24 k-points, bands at 1 k-point): 7.4 min on 16 vCPUs (AMD EPYC).", "Our DFT code, r²SCAN single point (24 atoms, 24 k-points): 25 s on 4 vCPUs (AMD EPYC).", "Our DFT code, r²SCAN single point (24 atoms, 96 k-points): 20 s on 16 vCPUs (AMD EPYC).", "Our DFT code, r²SCAN single point with band energies, 3 runs (24 atoms, 24 k-points): from 13 s (bands at 30 k-points) to 21 s (bands at 109 k-points) on 16 vCPUs (AMD EPYC), summing to 54 s.", "Our DFT code, HSE06 single point with band energies (24 atoms, 24 k-points, bands at 1 k-point): 4.6 min on 16 vCPUs (Intel Xeon).", "Our DFT code, r²SCAN single point with band energies (24 atoms, 56 k-points, bands at 4 k-points): 14 s on 16 vCPUs (Intel Xeon).", "Our DFT code, r²SCAN DFPT Γ-point phonons, permittivity and Born charges with their ground state (24 atoms, 40 k-points, further k-points of its own for the field's response): 4.0 min on 16 vCPUs (Intel Xeon).", "pydefect, finite-size charge corrections, 7 runs: 2 to 3 s each on 4 vCPUs, summing to 17 s.", "Its runs, timed or not, include those on the perfect crystal, and the semilocal search for the defect's structures."]}}